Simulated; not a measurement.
{"formula": "BaCaBi4O8", "space_group": "R3m", "property": "lattice thermal conductivity", "of": {"temperature_K": 300}, "method": {"name": "harmonic phonons by finite displacements in r²SCAN", "program": "Our DFT code for the forces and phonopy 4.13 for the interpolation, with our own scripts for the force constants and sums", "known_error": "In our tests of r²SCAN, 11 of 136 crystals with a measured structure had an imaginary mode, and in 7 crystals whose lowest mode was at 20i to 73i cm⁻¹, VASP's lay within 9 cm⁻¹ of it."}, "notes": ["Wavevectors q are in the reciprocal axes of the conventional cell.", "The vibrations are calculated without spin–orbit coupling, which can shift them with such heavy atoms.", "The remaining notes are on the crystal's structure and ground state.", "The gap in r²SCAN is typically 20 to 30% too narrow, by our tests.", "With spin–orbit coupling a gap in r²SCAN is usually too narrow, so it needn't be nearer the real one than the gap without."], "structure": {"cell": {"a": 7.097, "c": 17.643}, "sites": [["Ba", "3a", 0, 0, 0], ["Ca", "3a", 0, 0, 0.3725], ["Bi", "3a", 0, 0, 0.7525], ["Bi", "9b", 0.1649, 0.8351, 0.2084], ["O", "3a", 0, 0, 0.1453], ["O", "3a", 0, 0, 0.6288], ["O", "9b", 0.1555, 0.8445, 0.4518], ["O", "9b", 0.191, 0.809, 0.9438]], "relaxed_in": "r²SCAN", "starting_structure": "a calculated one from the Alexandria database"}, "values": {"conductivity_W_per_m_K": null}, "ground_state": {"method": "r²SCAN", "program": "our DFT code", "energy_above_hull_meV_per_atom": 129, "magnetic_order": "none"}, "notes_on_the_results": {"notes": ["No conductivity was calculated, since the Boltzmann equation needs every phonon to be real.", "There are imaginary modes at 4 of the 4 wavevectors that were calculated. The lowest calculated mode is 171i cm⁻¹ at q = (0, 1/2, 1). It has 98% of its kinetic energy on O, and moves the atoms mostly perpendicular to c. O moves furthest. So the crystal would distort at 0 K, unless zero-point motion prevents it. Heat can make such a structure stable, which harmonic phonons can't show."]}, "run_times": {"this_property": ["Our DFT code, r²SCAN single point (14 atoms, 128 k-points): 26 s on 4 vCPUs (Intel Xeon).", "Our DFT code, r²SCAN single point, 83 runs: from 7 s (14 atoms, 128 k-points) to 60 s (28 atoms, 64 k-points) on 16 vCPUs, summing to 33 min.", "Our DFT code, r²SCAN DFPT permittivity and Born charges with their ground state (14 atoms, 4×4×4 k-mesh, further k-points of its own for the field's response): 16 s on 16 vCPUs (Intel Xeon).", "phonopy, phonon spectrum and thermal properties from given force constants (14 atoms): 8 s on 4 vCPUs (Intel Xeon).", "phonopy, phonon density of states from given force constants (14 atoms): 4 s on 4 vCPUs (Intel Xeon).", "Together these used 9.0 vCPU-hours."]}}